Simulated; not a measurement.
{"formula": "RbK3Mg2Ge2", "space_group": "Pm", "property": "refractive index and optical absorption", "method": {"name": "r²SCAN by independent particles, moved to HSE06's gap, without excitons, local fields, phonons or spin–orbit coupling", "program": "dft", "known_error": "In our tests on 54 crystals with direct gaps over 1.2 eV, it missed the refractive index measured below the gap by 3% on average, while Abbe numbers were about a quarter too high, and absorption near the edge was often only half the measured."}, "caution": "The crystal's structure or ground state is in some doubt; see the notes after the results.", "values": {"refractive_index_at_long_wavelengths": 3.32, "electronic_permittivity": 11.0, "refractive_index_at_589_nm": 3.64, "refractive_index_at_589_nm_by_polarisation": {"at 25° from a": 2.73, "at 39° from c": 4.22, "along b": 3.83}, "birefringence_at_long_wavelengths": 0.557, "birefringence_at_589_nm": 1.49, "abbe_number": null, "onset_of_direct_absorption_at_1_per_μm_eV": 0.73, "onset_above_band_gap_eV": 0.53, "onset_of_direct_absorption_at_10_per_μm_eV": 1.46, "direct_absorption_at_589_nm_per_μm": 63, "efficiency_of_an_ideal_solar_cell_0.5_μm_thick_by_direct_absorption_percent": 1.2}, "structure": {"cell": {"a": 6.78, "b": 6.359, "c": 6.872, "beta": 104.4}, "sites": [["Rb", "1a", 0, 0, 0], ["K", "1a", 0.3416, 0, 0.6661], ["K", "1b", 0.08, 0.5, 0.4006], ["K", "1b", 0.7371, 0.5, 0.7341], ["Mg", "2c", 0.5415, 0.2504, 0.2016], ["Ge", "1a", 0.7813, 0, 0.4531], ["Ge", "1b", 0.2988, 0.5, 0.9513]], "relaxed_in": "r²SCAN", "starting_structure": "a calculated one from the Open Quantum Materials Database"}, "ground_state": {"method": "r²SCAN", "program": "dft", "energy_above_hull_meV_per_atom": 52, "magnetic_order": "none"}, "notes_on_the_results": {"notes": ["Every transition is moved up by 0.08 eV, which makes the least direct gap 0.53 eV, as in HSE06. The band gap in HSE06 is 0.20 eV, and without phonons nothing is absorbed between the two.", "The transition across r²SCAN's least direct gap, at Γ, is forbidden or nearly so: its Kane energy 2|p|²/m is under 0.01 eV. The first transition at that point whose mean Kane energy is 1 eV or more lies 0.06 eV higher.", "Some polarisation reaches 1 per μm at 0.62 eV, and at 0.94 eV all of them do, a spread of 0.32 eV. The first polarisation lies along b and the last at 46° from c, 90° apart.", "Up to 8 eV, the mean ε₂, smoothed by 0.1 eV, has peaks of 21 at 2.0 eV, 7.0 at 3.4 eV and 6.7 at 4.1 eV.", "Light of 589 nm lies above the direct gap, so the index there is the real part of a complex one, which we haven't tested and which can change fast with the wavelength. The mean index doesn't rise from 656 nm to 486, where it is 4.52 and 1.70, so it has no Abbe number.", "Sunlight (AM1.5G) offers 69.0 mA/cm² above the band gap of 0.20 eV, of which a film 500 nm thick on a mirror, with no reflection at its front, absorbs 58.6 by direct transitions. With only the radiative loss of a perfect absorber with that gap, a film's efficiency would be 1.2%.", "The onsets share the error of HSE06's gap. In our tests on 27 semiconductors to which it gave under 1 eV, HSE06 missed the measured gap by 0.2 eV on average.", "The remaining notes are on the crystal's structure and ground state.", "In r²SCAN, a gap as narrow as this crystal's is often half the real one, or less."]}, "run_times": {"this_property": ["HSE06 single point with band energies, 2 runs (8 atoms, 75 k-points): 28 s (bands at 6 k-points) and 54 s (bands at 7 k-points) on 16 vCPUs.", "r²SCAN single point with independent-particle optics (8 atoms, 120 k-points, 60-point k-mesh for the optics, 92 bands, k·p interpolation between the k-points): 60 s on 4 vCPUs (Intel Xeon).", "r²SCAN single point with independent-particle optics (8 atoms, 120 k-points, 1 k-point for the optics, 12 empty bands): 32 s on 4 vCPUs (Intel Xeon).", "Together these used 28 vCPU-minutes."]}}